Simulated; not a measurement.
{"formula": "V2Ru5GaB2", "space_group": "P4/mbm", "property": "orbital make-up of the electronic states", "method": {"name": "r²SCAN, with Löwdin's projections of the states", "program": "our DFT code", "known_error": "In our tests on 61 crystals, our DFT code and VASP agreed within 0.05 eV on a centre and 1 point on a share nine times in ten, but another choice of orbitals often changes a share by 10 to 60% of itself, and typically moves a centre by 0.1 eV, or by 0.3 for an early metal's d and 0.7 for a metal's p."}, "notes": ["Our DFT code projects the states on free atoms' orbitals, made orthogonal by Löwdin's method, and our own script averages over energy, so counts and shares are approximate.", "A shell's centre is the mean energy of the middle 80% of its filled states, over all its element's atoms, and its marks are the means around their 10% and 90% points. Its count includes its share of the bonds, so a formally empty shell has one too.", "Energies are from the Fermi level, and states are counted down to −12 eV, or −17 for V 3d, Ga 4s, Ga 4p and B 2p. A shell may have gaps between its marks, so its centre is a mean and needn't be a level. Weight in a distant band can pull a mark far out, and the centre too.", "Densities of states are of both spins, and are converged to about 5%, except beside narrow peaks and in dips. Those at the Fermi level are averaged over about 0.1 eV, so beside a steep edge they take in its tail.", "The rest of the states lies in shells that aren't named, such as most elements' outer s, or in no orbital, as between the atoms. Most metals' empty p shells aren't projected on, so their neighbours' counts and shares take in part of that weight.", "The remaining notes are on the crystal's structure and ground state.", "r²SCAN can give a metal moments that are too large, or that the real one lacks, and can choose the wrong order."], "caution": "The crystal's structure or ground state is in some doubt; see the notes after the results.", "values": {"filled_shells": {"V 3d": {"electrons_per_atom": 3.7, "centre_eV": -1.98, "lower_mark_eV": -4.5, "upper_mark_eV": -0.5}, "Ru 4d": {"electrons_per_atom": 7.3, "centre_eV": -2.94, "lower_mark_eV": -5.9, "upper_mark_eV": -0.7}, "Ga 4s": {"electrons_per_atom": 1.0, "centre_eV": -7.56, "lower_mark_eV": -9.6, "upper_mark_eV": -4.3}, "Ga 4p": {"electrons_per_atom": 2.2, "centre_eV": -3.69, "lower_mark_eV": -7.1, "upper_mark_eV": -1.1}, "B 2p": {"electrons_per_atom": 2.4, "centre_eV": -4.55, "lower_mark_eV": -6.4, "upper_mark_eV": -1.6}}, "states_at_the_fermi_level_per_eV_per_atom": 0.46, "mean_states_per_eV_per_atom_in_ranges_from_the_fermi_level": {"−1.5 to 0 eV": 0.89, "−0.3 to 0 eV": 0.54, "0 to 0.3 eV": 0.36, "0 to 1.5 eV": 0.78}, "shares_at_the_fermi_level_percent": {"Ru 4d": 61, "V 3d": 27, "B 2p": 3, "Ga 4p": 2, "the rest": 7}, "states_at_the_fermi_level_per_eV_per_atom_of_its_element": {"V 3d": 0.62, "Ru 4d": 0.56, "Ga 4s": 0.007, "Ga 4p": 0.09, "B 2p": 0.064}}, "structure": {"cell": {"a": 9.11, "c": 2.916}, "sites": [["V", "4g", 0.176, 0.676, 0], ["Ru", "2c", 0, 0.5, 0.5], ["Ru", "8j", 0.073, 0.2132, 0.5], ["Ga", "2a", 0, 0, 0], ["B", "4g", 0.374, 0.874, 0]], "relaxed_in": "r²SCAN", "starting_structure": "a calculated one from the Alexandria database"}, "ground_state": {"method": "r²SCAN", "program": "our DFT code", "energy_above_hull_meV_per_atom": 65, "magnetic_order": "antiferromagnetic", "kind_of_order_is_decided_in_this_method": false}, "notes_on_the_results": {"notes": ["Within 1.5 eV of the Fermi level the density of states, per eV and atom and averaged over about 0.1 eV, is highest (1.27) at +1.40 eV. Within 1.5 eV of the Fermi level it is lowest (0.30) at +0.25 eV.", "The remaining notes are on the crystal's structure and ground state.", "The magnetic order is undecided, since the lowest states are too close to rank with confidence."]}, "run_times": {"this_property": ["Our DFT code, r²SCAN single point with density of states (40 atoms, 108 k-points, 550-point k-mesh for the density of states, spin-polarised): 4.0 min on 16 vCPUs (Intel Xeon)."]}}